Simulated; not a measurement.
{"step": "Ti(N(CH3)2)2(NH)Cl* + H* → Ti(N(CH3)2)2(NH)* + HCl*", "face": "TiN(100)", "about": "Part of a network of reactions for the thermal atomic layer deposition of TiN on itself. The slab was cut from the crystal at rev-vdW-DF2's lattice (a = 4.230 Å), and is 6.4 Å thick, with its lowest 50% of atoms held and N and Ti outermost. In rev-vdW-DF2 it had the lowest surface energy of 6 endings with the film's own formula, of 6 low-index faces that aren't polar, each in its smallest cell. In rev-vdW-DF2's tests of this slab with Cl, CO and an adatom, a finer k-mesh than the energies' moved an energy of adsorption by up to 0.03 eV (1.4%), a wider cell (where the site was the same) by 0.010 eV (0.5%), and more held layers by 0.12 eV (6.2%), where the percentages are of those energies' mean size. Its low work function can bring the program's warning of density in the vacuum, but 7.5 Å more vacuum moved the energies of NH₃, NH₂ and Br by under 0.001 eV (0.1% of their binding). Vibrations are taken on a rigid slab, so by the reduced mass the stretch of a bond to one of its N, other than H's, can be a quarter or more too low.", "method": "Plane-wave PAW DFT in our DFT code. rev-vdW-DF2 made the structures and vibrations, from starts that learned potentials proposed, and r²SCAN+rVV10, optB88-vdW and RPBE are single points on those structures. optB88-vdW is close kin to rev-vdW-DF2, so their agreement shows little, and RPBE has no dispersion, so it binds large fragments too weakly. A star marks what is adsorbed. Each fragment is alone in its cell on a clean face, where a film that grows is crowded and rough. Energies are electronic, with no zero-point energy unless they say so. The slab is Ti48N48, with its lowest 48 atoms held, in a cell of 1.07 nm² by 25 Å, with a dipole correction. Its k-mesh is 2×2 shifted for structures and 3×3 for energies, which are extrapolated from a Gaussian smearing of 0.2 eV. Each energy had a search for lower electronic states. rev-vdW-DF2's also tested for a magnet, and the other methods have spin only where it found one. Reactants and products are each at their lowest found, and apart, from runs that aren't among those timed here.", "search": "The learned potential PET-MAD began 36 scans and 80 guesses with the bonds half made, and refined the lowest.", "known_errors": ["Against 9 binding energies of H, O and small molecules on Ru, Rh and Ir, derived from measurements, the mean absolute error was 0.33 eV (29% of the mean size) in rev-vdW-DF2, 0.49 (43%) in r²SCAN+rVV10, 0.33 (29%) in optB88-vdW and 0.29 (25%) in RPBE. In rev-vdW-DF2, all of them were too strong. RPBE's error is mostly that of NH₃ and two alkanes, which it binds too weakly or not at all. In rev-vdW-DF2, 7 differences between them of over 0.2 eV (0.61 on average) were 25% off, and 100% had the right sign. So rev-vdW-DF2 missed our pass mark (0.2 eV and 25%, with differences under 50% off and 85% right in sign). Trends between faces are barely tested. No measured case had a halogen, a precursor or a large ligand, or was on Mo or a compound.", "In all 26 whole reactions that were checked against tabulated enthalpies (of metal halides, carbonyls and RuO₄), all four methods put the way from the gaseous precursor to the film too far uphill, by a mean 1.6 to 1.9 eV a molecule (47% to 57% of the mean size). Their spread doesn't show this error, and how it's shared among the steps is unknown.", "A random 162 steps were searched again on PET-MAD alone, about three times as hard and from another seed. In rev-vdW-DF2 its top was over 0.1 eV lower (about 14% of a typical barrier) in 24, and that much higher in 11. Only 10 of the lower ones were converged saddles that lead to the products, and those were at most 0.5 eV lower.", "As a test of the program alone, VASP made r²SCAN+rVV10 single points on the same structures for 1099 steps of smaller fragments without spin. Its barriers differed from our DFT code's by a mean 0.004 eV (0.6% of their mean size), and by at most 0.03."], "outcome": "Its barrier is unknown, which doesn't show that the step is slow. The search with the potential found no path from these reactants to these products.", "notes": ["HCl* has no energy, as it relaxed to Cl* + H*."], "run_times": ["a search for a fragment's poses with the learned potential PET-MAD (118 atoms): 730 s on 16 vCPUs (AMD EPYC).", "a search for a step's saddles with the learned potential PET-MAD (119 atoms): 2,389 s on 16 vCPUs (AMD EPYC)."]}